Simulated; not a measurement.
{"formula": "Tl2VF6", "space_group": "C2/m", "property": "relaxed structure and formation energy", "method": {"name": "r²SCAN+U (U = 1 eV on V)", "program": "our DFT code", "known_error": "On oxides and halides with a U in our tests, it missed measured formation enthalpies by 0.03 eV per atom and volumes by 1% on average. Its competing phases and elements may have used any of our builds. Put on one zero, their energies agreed within 0.13 meV per atom in nine of ten, but about one magnetic run in fifty ended in another state."}, "notes": ["The values with spin–orbit coupling rest on a further run, with no atom moved and the spins started along c. All the others leave it out. In our tests on six compounds, our DFT code and VASP differed by 0.01 eV per atom on average in the coupling's effect on the formation energy.", "The hull is built from a list of measured and predicted phases of these elements, in the same method. Most of those were relaxed by a learned potential and then loosely by DFT, which in a few left the potential's cell as it was.", "The energies of the metals with a U, and of O₂, F₂ and Cl₂, each have a shift that is fitted to measured formation enthalpies.", "In our tests on fluorides of Cr and Co, the method favoured the metal's higher valence by about 0.2 eV per metal atom, which bears on the energy above the hull.", "A label such as F1 counts that element's sites, in the structure's order.", "The formation energy is relative to hcp Tl, V's fitted energy and F₂'s fitted energy.", "In our tests on five chlorides and bromides, the gap in r²SCAN with a U was up to 1.5 eV too narrow. We have tested no fluoride, whose gap may be several eV too narrow.", "r²SCAN+U can choose the wrong magnetic order, or give one to a crystal that really has none.", "A U can give moments to a compound with one d electron that really has none, as it does the metal SrVO₃, and VO₂, whose ions really pair."], "caution": "Some of these results are doubtful; see the notes after them.", "values": {"formation_energy_eV_per_atom": -2.639, "energy_above_hull_meV_per_atom": 0, "band_gap_eV": 1.31, "gap_is_direct": false, "least_direct_gap_eV": 1.37, "density_g_per_cm3": 6.66, "volume_Å3_per_atom": 15.9, "magnetic_order": "ferromagnetic", "kind_of_order_is_decided_in_this_method": false, "net_moment_μB_per_formula_unit": 1.0, "formation_energy_with_spin_orbit_eV_per_atom": -2.593, "band_gap_with_spin_orbit_eV": 1.3, "dimensions_of_bonding": 3, "is_polar": false, "nearest_neighbours_Å": {"V–F": 1.81, "Tl–F": 2.92}, "neighbours": {"Tl": "12 F at 2.92 to 3.21 Å [TlF₁₂ anticuboctahedron]", "V": "6 F (2 at 1.81 and 4 at 1.88 Å) [VF₆ octahedron]", "F1": "1 V at 1.81 Å and 4 Tl (1 at 2.96, 2 at 3.01 and 1 at 3.21 Å)", "F2": "1 V at 1.88 Å and 4 Tl at 2.92 to 3.03 Å"}, "shortest_distances_of_other_pairs_Å": {"Tl–V": 3.69, "Tl–Tl": 3.76}, "lowest_mixture_of_other_formulas": [{"formula": "TlVF5", "space_group": "P2_12_12_1", "share_of_atoms": 0.556, "formation_energy_eV_per_atom": -2.789, "structure_is_by_analogy": true}, {"formula": "Tl3VF6", "space_group": "P2_1/c", "share_of_atoms": 0.318, "formation_energy_eV_per_atom": -2.471, "structure_is_from": "Alexandria"}, {"formula": "Tl3F5", "space_group": "Pnma", "share_of_atoms": 0.127, "formation_energy_eV_per_atom": -2.02, "structure_is_from": "Alexandria"}], "energy_above_that_mixture_meV_per_atom": -49}, "structure": {"cell": {"a": 10.049, "b": 5.974, "c": 4.767, "beta": 90}, "sites": [["Tl", "4i", 0.3379, 0, 0.6977], ["V", "2a", 0, 0, 0], ["F", "4i", 0.1429, 0, 0.2314], ["F", "8j", 0.084, 0.2261, 0.7923]], "relaxed_in": "r²SCAN+U (U = 1 eV on V)", "before_relaxation": {"source": "a calculated one from the Open Quantum Materials Database", "space_group": "C2/m", "cell": {"a": 9.707, "b": 5.814, "c": 4.729, "beta": 90.83}, "sites": [["Tl", "4i", 0.3425, 0, 0.6833], ["V", "2a", 0, 0, 0], ["F", "4i", 0.1298, 0, 0.2853], ["F", "8j", 0.1007, 0.2322, 0.82]]}}, "notes_on_the_results": {"notes": ["DFT reaches this structure both by itself and after a learned potential has taken the relaxation's first steps. No distortion of lower symmetry was looked for, except any that an order of spins or orbitals brings, so the crystal may be unstable against one.", "Another state ties with parallel spins, which are shown by convention.", "The lowest orders that were compared lie within 1 meV per magnetic atom of each other, so in this method the crystal would order only below about 10 K, if at all, unless other pairs of spins couple more strongly.", "Through its 12 F, Tl shares faces with 8 Tl and 3 V, and corners with 6 Tl and 3 V. Through its 6 F, V shares faces with 6 Tl, and corners with 6 Tl.", "Another structure of this formula, one from the Materials Project in space group I4/mmm, lies 16 meV per atom above the crystal.", "The magnetic order is undecided, since the lowest states are too close to rank with confidence.", "The gap depends on the order: in r²SCAN+U and on the same k-points, another state, with opposed spins and no net moment, has a gap that is 0.10 eV wider.", "Occupations of the d shells' natural orbitals, out of 1 for each spin, with U = 1 eV on V: V, majority 0.99, 0.31, 0.27, 0.19 × 2 and minority 0.28, 0.26, 0.16 × 2, 0.12.", "The electrons with a U may settle in several states, and this is the lowest that a search found in this cell.", "The band gap is indirect, from the zone-boundary point k = (1, 0, 0.5) to the zone-boundary point k = (0, 0, 0.5). Both edges of the gap belong to the majority spin. The least direct gap within one spin lies at the zone-boundary point k = (1, 0, 0.5). Here k is in the reciprocal axes of the conventional cell."]}, "run_times": {"relaxation_and_ground_state": ["The learned potential PET-OMat, first guess at the structure, which DFT may not use (9 atoms): 7 s on 4 vCPUs (AMD EPYC).", "Our DFT code, r²SCAN+U single point, 15 runs: from 6 s (9 atoms, 48 k-points, light settings) to 39 s (18 atoms, 24 k-points, spin-polarised, light settings) on 4 vCPUs (Intel Xeon), summing to 4.0 min.", "Our DFT code, r²SCAN+U search for the lowest filling of the orbitals, 3 runs (9 atoms, spin-polarised, light settings): from 12 s to 69 s (both of those: 3×3×3 k-mesh) on 4 vCPUs (Intel Xeon), summing to 2.3 min.", "Our DFT code, r²SCAN+U relaxation, 4 runs (spin-polarised): from 5 s (9 atoms, 72 k-points, 2 steps) to 18 s (9 atoms, 256 k-points, 2 steps) on 16 vCPUs, summing to 52 s.", "Our DFT code, r²SCAN+U relaxation (9 atoms, 48 k-points, spin-polarised, 7 steps): 34 s on 4 vCPUs (Intel Xeon).", "Our DFT code, r²SCAN+U single point with band energies, 2 runs (9 atoms, 256 k-points, spin-polarised): 6 s (bands at 121 k-points) and 10 s (bands at 10 k-points) on 16 vCPUs.", "Our DFT code, r²SCAN+U single point with band energies (9 atoms, 48 k-points, bands at 15 k-points, spin-polarised): 21 s on 4 vCPUs (Intel Xeon).", "Our DFT code, r²SCAN+U+SOC single point with band energies (9 atoms, 48 k-points, bands at 15 k-points): 12 s on 16 vCPUs (Intel Xeon).", "Together these used 51 vCPU-minutes."]}}